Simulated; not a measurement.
{"formula": "Nb3V2W4", "space_group": "P-3m1", "property": "relaxed structure and formation energy", "method": {"name": "r²SCAN", "program": "our DFT code", "known_error": "On alloys and other crystals with few anions or none in our tests, it missed measured formation enthalpies by 0.05 eV per atom and volumes by 1.5% on average. Its competing phases and elements may have used any of our builds. Put on one zero, their energies agreed within 0.13 meV per atom in nine of ten, but about one magnetic run in fifty ended in another state."}, "notes": ["A learned potential took the relaxation's first steps, and DFT finished it. No distortion of lower symmetry was looked for, except any that an order of spins or orbitals brings, so the crystal may be unstable against one.", "The values with spin–orbit coupling rest on a further run, with no atom moved. All the others leave it out. In our tests on six compounds, our DFT code and VASP differed by 0.01 eV per atom on average in the coupling's effect on the formation energy.", "The hull is built from a list of measured and predicted phases of these elements, in the same method. Most of those were relaxed by a learned potential and then loosely by DFT, which in a few left the potential's cell as it was.", "In our tests the cohesive energies of 22 transition metals missed by 0.4 eV per atom on average, and a compound carries its elements' errors in proportion.", "The states at the Fermi level are averaged over about 0.1 eV.", "A label such as Nb1 counts that element's sites, in the structure's order.", "The formation energy is relative to bcc Nb, bcc V and bcc W.", "Our list of phases has no other structure of this formula, so none was compared."], "values": {"formation_energy_eV_per_atom": -0.011, "energy_above_hull_meV_per_atom": 65, "cohesive_energy_eV_per_atom": 6.73, "band_gap_eV": 0.0, "states_at_fermi_level_per_eV_per_atom": 0.83, "unenhanced_sommerfeld_coefficient_mJ_per_K2_per_mol_of_atoms": 1.97, "density_g_per_cm3": 12.96, "volume_Å3_per_atom": 15.89, "magnetic_order": "none", "formation_energy_with_spin_orbit_eV_per_atom": 0.001, "band_gap_with_spin_orbit_eV": 0.0, "states_at_fermi_level_with_spin_orbit_per_eV_per_atom": 0.81, "dimensions_of_bonding": 3, "is_polar": false, "nearest_neighbours_Å": {"V–W": 2.7, "Nb–W": 2.72}, "neighbours": {"Nb1": "8 W (2 at 2.73 and 6 at 2.74 Å) and 6 V at 3.14 Å", "Nb2": "7 W (1 at 2.72, 3 at 2.74 and 3 at 3.20 Å), 3 Nb at 2.77 Å and 4 V (1 at 2.83 and 3 at 3.17 Å)", "V": "7 W (1 at 2.70, 3 at 2.73 and 3 at 2.75 Å) and 7 Nb (1 at 2.83, 3 at 3.14 and 3 at 3.17 Å)", "W1": "7 Nb (1 at 2.73, 3 at 2.74 and 3 at 3.20 Å), 3 V at 2.75 Å and 4 W (1 at 2.79 and 3 at 3.16 Å)", "W2": "4 V (1 at 2.70 and 3 at 2.73 Å), 4 Nb (1 at 2.72 and 3 at 2.74 Å) and 6 W at 3.16 Å"}, "lowest_mixture_of_other_formulas": [{"formula": "NbW", "space_group": "Fd-3m", "share_of_atoms": 0.476, "formation_energy_eV_per_atom": -0.058, "structure_is_from": "OQMD"}, {"formula": "Nb2V3W", "space_group": "R-3m", "share_of_atoms": 0.286, "formation_energy_eV_per_atom": -0.089, "structure_is_from": "Alexandria"}, {"formula": "VW2", "space_group": "I4/mmm", "share_of_atoms": 0.238, "formation_energy_eV_per_atom": -0.096, "structure_is_from": "OQMD"}], "energy_above_that_mixture_meV_per_atom": 65}, "structure": {"cell": {"a": 4.475, "c": 8.246}, "sites": [["Nb", "1a", 0, 0, 0], ["Nb", "2d", "1/3", "2/3", 0.4403], ["V", "2d", "1/3", "2/3", 0.7832], ["W", "2c", 0, 0, 0.3308], ["W", "2d", "1/3", "2/3", 0.1107]], "relaxed_in": "r²SCAN", "before_relaxation": {"source": "a calculated one from the Alexandria database", "space_group": "P-3m1", "cell": {"a": 4.513, "c": 8.272}, "sites": [["Nb", "1a", 0, 0, 0], ["Nb", "2d", "1/3", "2/3", 0.4398], ["V", "2d", "1/3", "2/3", 0.7832], ["W", "2c", 0, 0, 0.3313], ["W", "2d", "1/3", "2/3", 0.1111]]}}, "notes_on_the_results": {"notes": ["No lower state came from starting with parallel or opposed spins."]}, "run_times": {"relaxation_and_ground_state": ["The learned potential PET-OMat, first guess at the structure, which DFT may not use (9 atoms): 11 s on 4 vCPUs (AMD EPYC).", "Our DFT code, r²SCAN single point, 16 runs (9 atoms): from 9 s (288 k-points, light settings) to 24 s (288 k-points, spin-polarised, light settings) on 4 vCPUs (AMD EPYC), summing to 4.7 min.", "Our DFT code, r²SCAN single point, 4 runs (18 atoms, 144 k-points, spin-polarised, light settings): 9 to 23 s each on 16 vCPUs (AMD EPYC), summing to 62 s.", "Our DFT code, r²SCAN relaxation (9 atoms, 375 k-points, 7 steps): 11 s on 16 vCPUs (AMD EPYC).", "Our DFT code, r²SCAN single point with band energies (9 atoms, 375 k-points, bands at 208 k-points): 9 s on 16 vCPUs (AMD EPYC).", "Our DFT code, r²SCAN single point with density of states (9 atoms, 196 k-points, 1,568-point k-mesh for the density of states): 9 s on 16 vCPUs (AMD EPYC).", "Our DFT code, r²SCAN+SOC single point with density of states (9 atoms, 196 k-points, 1,568-point k-mesh for the density of states): 26 s on 16 vCPUs (AMD EPYC).", "Together these used 51 vCPU-minutes."]}}